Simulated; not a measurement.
{"formula": "SrWON2", "space_group": "P1", "property": "point defect", "of": {"defect": "N on O's site", "site": ["O", "1a", 0.773, 0.7159, 0.2675]}, "method": {"name": "HSE06 supercell at one k-point, with the atoms held where r²SCAN left them after a search in PBEsol, and corrected for its size", "program": "VASP 6.6.1, with our DFT code for the band gap and the permittivities, and pydefect 0.10.1 for the correction"}, "notes": ["Only the nearest neighbours are listed, so longer bonds may be left out."], "caution": "Some of these results are doubtful; see the notes after them.", "values": {"host_band_gap_eV": 1.41, "stable_charges": null, "transition_levels": [{"charges": "+2/-1", "above_valence_band_eV": null, "below_conduction_band_eV": null}]}, "structure": {"cell": {"a": 5.613, "b": 5.664, "c": 9.802, "alpha": 74.53, "beta": 73.71, "gamma": 60.72}, "sites": [["Sr", "1a", 0, 0, 0], ["Sr", "1a", 0.2345, 0.2729, 0.2445], ["Sr", "1a", 0.4874, 0.5349, 0.4836], ["Sr", "1a", 0.7432, 0.7678, 0.7451], ["W", "1a", 0.1028, 0.1576, 0.6115], ["W", "1a", 0.386, 0.3946, 0.8575], ["W", "1a", 0.6352, 0.6164, 0.1075], ["W", "1a", 0.8409, 0.9211, 0.3731], ["O", "1a", 0.2469, 0.7507, 0.2658], ["O", "1a", 0.2693, 0.1867, 0.7797], ["O", "1a", 0.4949, 0.0039, 0.036], ["O", "1a", 0.773, 0.7159, 0.2675], ["N", "1a", 0.0091, 0.5044, 0.5214], ["N", "1a", 0.2609, 0.7146, 0.7431], ["N", "1a", 0.4762, 0.5272, 0.0013], ["N", "1a", 0.5114, 1.0057, 0.5053], ["N", "1a", 0.7396, 0.2472, 0.2466], ["N", "1a", 0.7596, 0.2258, 0.7665], ["N", "1a", 0.9836, 0.507, 1.0007], ["N", "1a", 0.9972, 0.029, 0.4967]], "relaxed_in": "r²SCAN", "starting_structure": "a calculated one from the Open Quantum Materials Database"}, "ground_state": {"method": "r²SCAN", "program": "our DFT code", "energy_above_hull_meV_per_atom": 0, "magnetic_order": "none"}, "notes_on_the_results": {"notes": ["Charges from +3 to −1 were calculated, in a supercell of 60 atoms whose images lie 9.7 Å apart. There, at one mean-value k-point, away from Γ, VASP relaxed 17 defect structures with PBEsol, and then, with r²SCAN, the best at each charge that the defect held. A relaxation stops, often at its first step in the second functional, once it is predicted to gain under 4 meV more in the first or 8 meV in the second, and that gain is counted. One that runs out of steps may have up to 50 meV left. The size correction (after Kumagai and Oba) uses a static permittivity of 26 to 74 by axis. Of three sites it is on the one that is lowest at a charge of −1, by 0.12 and 0.14 eV in PBEsol. Its other charges were started only there, and on another site its levels may differ. Of the four sites that O has, only three were calculated.", "VASP then ran HSE06 on five of the defect's structures and on the perfect cell, with the atoms held. Those are the states that were stable in r²SCAN or might become so, and the hybrid hasn't tested any other charge. The valence-band top is the perfect cell's highest level, moved by r²SCAN's step from its k-point to the true top, and the gap of 1.4 eV is HSE06's by our DFT code. These values leave out spin–orbit coupling, which narrows the ground state's gap by 0.02 eV.", "The study in r²SCAN has these doubts. The closed shell at a charge of +1 came out unstable beside a stable open one, from whose structure it wasn't started. So a lower form or spin of it may have been missed, and its energy and levels aren't settled. The hybrid ran only on its structures, so a level beside a charge of +1 isn't settled here either.", "As the Fermi level rises through the gap, the defect's charge seems to go from +2 to −1. (+2/−1) isn't settled, and came out 0.17 eV above the valence-band top and 1.24 eV below the conduction-band bottom. It takes more than one electron at once (negative U), and there the charge +1 lies 0.36 eV higher and 0 lies 0.16 eV higher by a hydrogen-like estimate.", "Counting from the valence-band top, the study from r²SCAN's energies, in the same gap, has (+2/−1) at 0.08 eV. Not all of that study's levels are settled.", "At a charge of −1, it has 2 W at 1.86 to 2.14 Å and 2 Sr at 2.65 to 2.70 Å, where O had 2 W at 1.97 to 2.23 Å and 2 Sr at 2.58 Å. At a charge of +2, with one unpaired electron and 53% of the atoms' spin on one N, it has 1 O at 1.38 Å, 2 W at 2.15 to 2.27 Å and 1 Sr at 2.77 Å, where O had 2 W at 1.97 to 2.23 Å and 2 Sr at 2.58 Å (of which 1 Sr is now 2.95 Å away), and one O atom has moved 1.5 Å towards the defect's site.", "That near the valence-band top, and at so high a charge, (+2/−1) may not lie in the gap at all, given the error of the correction for the cell's size.", "The remaining notes are on the crystal's structure and ground state.", "At its size, the gap in r²SCAN is typically 20 to 40% too narrow, by our tests, and can be under half the real one."], "on_the_method": {"known_error": "This sort of defect wasn't checked systematically, but donors' levels deeper than 0.1 eV were 0.3 eV from measured ones on average, and anion vacancies' 0.5 eV."}}, "run_times": {"this_property": ["Our DFT code, r²SCAN single point (20 atoms, 32 k-points): 16 s on 4 vCPUs (AMD EPYC).", "Our DFT code, HSE06 single point with band energies (20 atoms, 75 k-points, bands at 1 k-point): 3.2 min on 32 vCPUs (AMD EPYC).", "Our DFT code, r²SCAN single point with band energies (20 atoms, 75 k-points, bands at 4 k-points): 12 s on 16 vCPUs (AMD EPYC).", "Our DFT code, r²SCAN DFPT Γ-point phonons, permittivity and Born charges with their ground state (20 atoms, 108 k-points, further k-points of its own for the field's response): 4.7 min on 16 vCPUs (AMD EPYC).", "pydefect, finite-size charge corrections, 29 runs: 2 to 3 s each on 4 vCPUs (Intel Xeon), summing to 62 s.", "Its runs, timed or not, include those on the perfect crystal, and the semilocal search for the defect's structures."]}}